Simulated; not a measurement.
{"formula": "La3CuSnS7", "space_group": "P6_3", "property": "second-order optical susceptibility", "method": {"name": "r²SCAN perturbation theory to third order, for the electrons at low frequency with the ions held", "program": "The DFT code, with our own scripts for the figures over directions", "known_error": "In our tests on 17 crystals with gaps over 1.5 eV in r²SCAN, a main entry was typically 15% from the one measured with infrared light and at worst 3 times it, in NaNO₂, and small entries were far rougher."}, "notes": ["The response has local fields but no excitons, and keeps r²SCAN's own gap, which is about 2.2 eV on its k-mesh, though a mesh can miss the band edges.", "d is half of χ⁽²⁾, in Voigt's notation with x along a and z along c. Symmetry, and Kleinman's at low frequency, gives the entries that aren't listed, and all change sign in the inverted crystal.", "A powder's d is Kurtz and Perry's root mean square over orientations, which ignores phase matching. The largest d is a size, without its sign.", "Copper's filled 3d levels lie too high in r²SCAN, which often makes the gap far too narrow, so the electrons' response may be several times too large.", "Where a cation has a lone pair, as Pb, Bi and Sn can, r²SCAN can greatly overstate the polar distortion, as it did in PbTiO₃ and Sn₂P₂S₆.", "The values leave out spin–orbit coupling.", "The remaining notes are on the crystal's structure and ground state.", "r²SCAN puts Cu's and Ag's filled d levels too high, so such a compound's gap is typically 0.6 to 1.1 eV too narrow, and can close."], "values": {"powder_d_pm_per_V": 5.98, "largest_d_with_pump_and_harmonic_polarised_alike_pm_per_V": 6.83, "light_polarised_for_that_d": "at θ = 58° from z, at any φ", "d_pm_per_V": {"d31": -6.36, "d33": 2.97}, "refractive_indices_for_light_polarised": {"across c": 2.622, "along c": 2.57}, "miller_ratio_pm_per_V": 0.031}, "structure": {"cell": {"a": 10.334, "c": 6.137}, "sites": [["La", "6c", 0.1352, 0.3569, 0], ["Cu", "2a", 0, 0, 0.0492], ["Sn", "2b", "1/3", "2/3", 0.4246], ["S", "2b", "1/3", "2/3", 0.8091], ["S", "6c", 0.0917, 0.5743, 0.2602], ["S", "6c", 0.0962, 0.2489, 0.5345]], "relaxed_in": "r²SCAN", "starting_structure": "a calculated one from the Materials Project"}, "ground_state": {"method": "r²SCAN", "program": "dft", "energy_above_hull_meV_per_atom": 0, "magnetic_order": "none"}, "notes_on_the_results": {"notes": ["Miller's ratio is the powder's d over the cube of the mean linear susceptibility. The run bounds its own numerical error at 0.02 pm/V in an entry of d."]}, "run_times": {"this_property": ["r²SCAN DFPT Raman tensors and χ⁽²⁾ with their ground state (24 atoms, 36 k-points, further k-points of its own for the field's response): 5.6 min on 16 vCPUs (AMD EPYC)."]}}